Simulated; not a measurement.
{"formula": "CoAs3", "space_group": "Im-3", "property": "band gap", "method": {"name": "HSE06, without phonons or spin–orbit coupling, but for the values that name the coupling", "program": "dft", "known_error": "In our tests on eight compounds of Cr, Fe, Co or Ni without moments, HSE06's gap was always wider than the measured one, by 0.5 to 2.3 eV, about as much as it lay above plain r²SCAN's."}, "notes": ["If this gap lies between the filled and the empty d levels of Co, HSE06 may overstate it, since in pyrite it sets such levels over 1 eV farther apart than GW does (Zhang and Jiang, 2021, Front. Chem. 9, 747972).", "The change that spin–orbit coupling makes to the gap is from HSE06 made self-consistent with it."], "structure": {"cell": {"a": 8.2}, "sites": [["Co", "8c", 0.25, 0.25, 0.25], ["As", "24g", 0, 0.1507, 0.3417]], "relaxed_in": "r²SCAN", "starting_structure": "a measured one from the Crystallography Open Database"}, "values": {"band_gap_eV": 0.61, "gap_type": "indirect", "valence_top_at": "Γ", "conduction_bottom_at": "H", "least_direct_gap_eV": 0.66, "least_direct_gap_at": "Γ", "band_gap_with_spin_orbit_eV": 0.57, "least_direct_gap_with_spin_orbit_eV": 0.65}, "measured": ["Measured: band gap 0.25 eV (skutterudite, approximate).", "Measured: band gap 0.18 eV (skutterudite, polycrystal, hot-pressed, resistivity).", "Measured: band gap 0.25 eV (thermal gap, approximate).", "Measured: band gap 0.18 eV (polycrystal, approximate, thermal activation, hot-pressed, Hall coefficient vs temperature)."], "ground_state": {"method": "r²SCAN", "program": "dft", "energy_above_hull_meV_per_atom": 0, "band_gap_eV": 0.18, "magnetic_order": "none"}, "run_times": {"this_property": ["HSE06 single point with band energies, 2 runs (16 atoms, 4×4×4 k-mesh): 57 s (bands at 1 k-point) and 60 s (bands at 2 k-points) on 16 vCPUs (AMD EPYC).", "r²SCAN+SOC single point with band energies (16 atoms, 4×4×4 k-mesh, with a search for the band edges over many further k-points): 13 s on 16 vCPUs (AMD EPYC).", "HSE06+SOC single point (16 atoms, 4×4×4 k-mesh): 2.5 min on 32 vCPUs (AMD EPYC).", "HSE06+SOC single point with band energies (16 atoms, 4×4×4 k-mesh, bands at 2 k-points): 4.8 min on 32 vCPUs (AMD EPYC).", "Together these used 4.4 vCPU-hours."]}}